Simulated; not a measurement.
{"material": "amorphous SiO₂/largely crystalline HfO₂ with an oxide layer of 50% Al and 50% B", "family": "dipole layers between amorphous silica and largely crystalline hafnia", "design": {"dopant": "Al", "codopant": "B", "share": 50}, "added_cations_1e14_per_cm2": {"Al": 3.63, "B": 3.63}, "method": "Learned potentials made this structure. NEP89 quenched the two films, and PET-MAD relaxed them, and then, with every mass set to 25 u, melted the middle of the stack at 5000 K, held it at 3200 K for 4.5 ps, cooled it to 1400 K in 9 ps and then to 100 K, and relaxed it. r²SCAN at 500 eV (PAW, Γ point, dipole correction) then relaxed it for up to 12 steps, towards 0.12 eV/Å. Atoms tagged 0 stayed where the potentials put them, and those tagged 2 moved as one body. The undoped stacks' and crystalline oxides' values were calculated beforehand in the DFT code, with the same PAW files. A threshold shift is the vacuum step of a blank, which is the same stack with a layer of HfO₂, less this stack's.", "check_against_measurements": "This method missed its check: for six elements, differences between mean shifts were 0.32 V off, where 0.25 was allowed and predicting no change gives 0.44. That supports a large change's direction, and not its size. The other quantities are unchecked. Measured with Al alone, in other stacks: +40 mV for each 10¹⁴/cm² (Suarez-Segovia et al., IEEE Electron Device Letters), and +0.12 V for 0.56 nm of its oxide (Zheng et al., IEEE Transactions on Electron Devices, 2022). No measured shift was compared for B.", "limits": "There is no silicon channel, gate metal or fixed charge, and the layer was put at the interface by hand. The potentials have no explicit long-range electrostatics. PET-MAD's energies favour large dipoles more than r²SCAN's do, so it probably exaggerates differences between layers. The slab's free faces can set its gap. The melt's height is fixed by an assumed volume for each oxide, which the added thickness mostly repeats.", "note": "This is one small glass. Its step scatters from glass to glass by 0.6 to 1.2 V, depending on the layer, so only the mean of many is a prediction. A state's shares are as the DFT code divides it among the atoms, and another division would give other shares.", "zero_of_the_shifts": "The blank only adds HfO₂ to HfO₂, which should shift nothing, yet its vacuum step lies 0.26 ± 0.05 V from that of the stack with no layer, for an unknown cause. So the zero of these shifts is unsure by about that much, and those from the blank were mostly more negative than the measured ones.", "threshold_shift_of_all_cells_V": {"mean": 0.003, "standard_error": 0.094, "cells": 128, "mean_from_the_stack_with_no_layer": 0.268}, "r2SCAN": {"vacuum_step_hafnia_less_silica_eV": -2.025, "slab_gap_eV": 4.1, "highest_filled_state_shares": {"O": 0.95, "Si": 0.01, "Hf": 0.03, "B": 0.01, "Al": 0.01}, "lowest_empty_state_shares": {"O": 0.4, "Si": 0.0, "Hf": 0.59, "B": 0.0, "Al": 0.0}, "threshold_shift_V": 0.2, "largest_force_left_eV_per_angstrom": 0.068, "dopants": {"Al": {"effective_coordination_number": 4.05, "oxygen_bond_angstrom": 1.8, "share_of_its_oxygens_on_Si": 0.12, "share_of_its_oxygens_on_Hf": 0.75}, "B": {"effective_coordination_number": 2.98, "oxygen_bond_angstrom": 1.379, "share_of_its_oxygens_on_Si": 0.17, "share_of_its_oxygens_on_Hf": 0.67}}, "Si_O_Si_bridges": 44, "oxygens_on_one_Si": 8, "O_O_bonds": 0}, "structure_from_the_learned_potentials": {"cell_angstrom": [10.5, 10.5, 29.0], "elements": "O Si O O O O O O Si Si O O O Si O O O Si O O Si O O O Si Si O Si Si Si Si O O O O O O Si Si O Si O Si O O O O O Si Si O O O Si O O O Si O O Si O Si O O Si Si O O O O O Hf O O O Hf O O O O O O O O O Hf O Hf O O O O O O O Hf O O O O O Hf O Hf O O O Hf O Hf Hf Hf O O O Hf O Hf Hf O O O Hf Hf O Hf O Hf O O Hf O O O Hf O Hf Hf Hf O Hf O O B B Al Al O Al O O O O O B O O O O Al B O O", "tags": "11000011000111110101000110110001100010001001010111000100100101010110100021211122221122221212212211122111121222221212111121122122212211111212211111111111111111111111", "positions_angstrom": [[1.433, 2.899, 12.452], [0.653, 1.489, 9.486], [7.84, 9.416, 5.906], [8.157, 5.403, 7.696], [1.144, 0.239, 6.153], [3.814, 4.537, 5.894], [7.421, 9.048, 10.58], [6.632, 0.921, 10.007], [5.002, 1.686, 6.429], [2.759, 5.348, 6.856], [5.724, 2.92, 5.683], [3.356, 0.842, 12.203], [4.68, 9.643, 10.499], [3.739, 9.753, 11.902], [7.054, 2.097, 13.897], [8.958, 0.682, 15.246], [7.448, 3.324, 9.204], [9.817, 6.427, 10.786], [1.737, 1.59, 8.275], [4.754, 9.162, 13.012], [8.158, 5.497, 6.068], [0.932, 2.723, 5.955], [3.029, 6.828, 6.275], [9.107, 5.233, 9.953], [0.753, 9.357, 12.978], [9.995, 9.21, 8.959], [10.131, 7.892, 10.061], [1.341, 4.008, 11.212], [6.322, 9.556, 6.472], [4.019, 7.942, 6.89], [8.679, 4.283, 8.746], [5.119, 5.605, 10.282], [8.693, 6.949, 11.86], [1.177, 5.092, 6.755], [6.14, 9.698, 8.09], [0.122, 8.522, 5.91], [0.981, 0.448, 13.365], [4.744, 5.787, 8.752], [5.435, 4.437, 6.137], [9.903, 0.354, 9.008], [7.449, 1.306, 15.274], [5.652, 0.36, 5.812], [0.051, 3.935, 6.533], [5.312, 4.325, 12.494], [9.838, 3.474, 7.928], [5.034, 2.988, 10.262], [8.956, 8.503, 7.946], [1.217, 0.77, 10.806], [1.78, 1.318, 12.249], [6.167, 2.314, 9.34], [4.578, 7.365, 8.327], [5.369, 8.294, 6.059], [9.338, 4.465, 5.579], [8.247, 8.532, 11.969], [8.583, 6.984, 5.668], [2.973, 9.179, 6.8], [0.577, 3.072, 10.06], [1.333, 9.26, 6.757], [5.412, 1.902, 7.974], [2.932, 4.342, 11.062], [9.041, 8.372, 6.324], [7.134, 8.647, 13.152], [1.845, 1.586, 6.655], [9.71, 9.28, 12.31], [5.596, 4.886, 7.699], [4.552, 4.283, 11.093], [6.188, 9.87, 9.783], [3.397, 1.702, 6.246], [2.206, 9.034, 12.104], [3.217, 5.222, 8.439], [0.969, 8.95, 8.314], [6.674, 5.241, 5.439], [6.459, 7.742, 23.135], [1.752, 4.891, 17.754], [10.415, 6.004, 23.508], [4.178, 5.938, 19.864], [0.22, 0.997, 19.475], [4.082, 2.358, 19.851], [2.357, 9.5, 23.556], [5.162, 9.491, 23.505], [2.676, 4.244, 21.732], [10.456, 4.255, 21.545], [10.112, 7.537, 17.529], [5.8, 4.9, 15.228], [2.358, 5.994, 23.55], [7.932, 0.745, 21.744], [6.458, 0.743, 23.132], [7.604, 9.496, 23.561], [0.329, 4.455, 19.478], [10.463, 0.747, 21.548], [9.002, 9.183, 19.79], [10.408, 2.507, 23.499], [2.682, 0.745, 21.74], [1.142, 10.253, 16.592], [5.213, 7.737, 21.547], [7.934, 7.75, 21.751], [1.252, 8.062, 16.212], [7.555, 2.554, 16.364], [9.556, 4.367, 17.911], [5.205, 4.241, 21.539], [2.352, 2.499, 23.55], [3.157, 0.922, 17.416], [5.154, 0.558, 19.371], [6.475, 2.161, 19.089], [6.752, 4.013, 13.81], [10.464, 7.761, 21.556], [4.308, 4.04, 17.697], [7.928, 4.251, 21.739], [3.796, 5.994, 22.022], [7.599, 2.496, 23.55], [9.046, 6.0, 22.035], [1.208, 4.248, 23.128], [5.333, 3.975, 19.412], [5.211, 0.738, 21.544], [3.984, 9.455, 19.958], [5.161, 5.987, 23.5], [0.41, 7.882, 19.439], [2.417, 6.481, 15.694], [4.247, 5.449, 16.152], [8.469, 6.164, 17.942], [5.157, 2.495, 23.497], [1.477, 6.082, 19.913], [6.647, 9.638, 19.917], [1.214, 7.75, 23.138], [1.209, 0.748, 23.133], [7.049, 4.704, 18.605], [3.798, 9.495, 22.027], [7.604, 5.992, 23.56], [9.042, 2.5, 22.025], [8.31, 6.018, 16.018], [10.414, 9.508, 23.519], [3.792, 2.495, 22.021], [0.918, 2.462, 16.287], [3.255, 9.466, 16.033], [9.34, 2.606, 19.96], [8.177, 2.835, 18.176], [9.42, 6.087, 19.841], [6.454, 4.244, 23.127], [2.518, 2.842, 17.383], [9.05, 9.5, 22.039], [2.682, 7.747, 21.744], [5.169, 7.975, 19.215], [1.379, 2.62, 19.131], [5.283, 9.533, 17.847], [7.705, 8.879, 19.502], [9.096, 5.446, 15.042], [5.13, 9.542, 16.082], [1.42, 4.956, 15.863], [6.209, 0.355, 15.67], [10.341, 1.05, 16.233], [0.737, 8.492, 14.343], [10.456, 5.48, 15.212], [5.632, 8.265, 14.988], [4.419, 6.803, 17.644], [2.883, 3.983, 15.613], [2.548, 10.421, 16.687], [7.271, 7.702, 18.832], [8.524, 4.842, 13.967], [1.042, 9.753, 19.558], [0.588, 5.478, 11.372], [2.783, 6.228, 18.662], [5.857, 8.676, 13.705], [2.062, 7.775, 18.151], [9.54, 1.18, 17.858]]}, "structure_after_r2SCAN": {"cell_angstrom": [10.5, 10.5, 29.0], "elements": "O Si O O O O O O Si Si O O O Si O O O Si O O Si O O O Si Si O Si Si Si Si O O O O O O Si Si O Si O Si O O O O O Si Si O O O Si O O O Si O O Si O Si O O Si Si O O O O O Hf O O O Hf O O O O O O O O O Hf O Hf O O O O O O O Hf O O O O O Hf O Hf O O O Hf O Hf Hf Hf O O O Hf O Hf Hf O O O Hf Hf O Hf O Hf O O Hf O O O Hf O Hf Hf Hf O Hf O O B B Al Al O Al O O O O O B O O O O Al B O O", "tags": "11000011000111110101000110110001100010001001010111000100100101010110100021211122221122221212212211122111121222221212111121122122212211111212211111111111111111111111", "positions_angstrom": [[1.446, 2.906, 12.435], [0.646, 1.498, 9.473], [7.84, 9.416, 5.906], [8.157, 5.403, 7.696], [1.144, 0.239, 6.153], [3.814, 4.537, 5.894], [7.39, 9.013, 10.501], [6.65, 0.918, 9.999], [5.002, 1.686, 6.429], [2.759, 5.348, 6.856], [5.724, 2.92, 5.683], [3.369, 0.836, 12.21], [4.649, 9.689, 10.411], [3.714, 9.764, 11.797], [7.054, 1.842, 13.356], [9.014, 0.584, 14.782], [7.448, 3.324, 9.204], [9.846, 6.418, 10.765], [1.737, 1.59, 8.275], [4.724, 9.09, 12.872], [8.158, 5.497, 6.068], [0.932, 2.723, 5.955], [3.029, 6.828, 6.275], [9.123, 5.232, 9.945], [0.698, 9.393, 12.76], [9.995, 9.21, 8.959], [10.158, 7.878, 10.038], [1.356, 4.01, 11.189], [6.322, 9.556, 6.472], [4.019, 7.942, 6.89], [8.679, 4.283, 8.746], [5.127, 5.594, 10.284], [8.743, 6.965, 11.842], [1.177, 5.092, 6.755], [6.14, 9.698, 8.09], [0.122, 8.522, 5.91], [0.968, 0.444, 13.302], [4.744, 5.787, 8.752], [5.435, 4.437, 6.137], [9.903, 0.354, 9.008], [7.478, 1.098, 14.735], [5.652, 0.36, 5.812], [0.051, 3.935, 6.533], [5.261, 4.311, 12.542], [9.838, 3.474, 7.928], [5.052, 2.98, 10.278], [8.956, 8.503, 7.946], [1.246, 0.785, 10.78], [1.802, 1.338, 12.219], [6.172, 2.311, 9.338], [4.578, 7.365, 8.327], [5.369, 8.294, 6.059], [9.338, 4.465, 5.579], [8.234, 8.527, 11.865], [8.583, 6.984, 5.668], [2.973, 9.179, 6.8], [0.581, 3.075, 10.052], [1.333, 9.26, 6.757], [5.412, 1.902, 7.974], [2.944, 4.336, 11.044], [9.041, 8.372, 6.324], [7.101, 8.56, 13.039], [1.845, 1.586, 6.655], [9.647, 9.39, 12.115], [5.596, 4.886, 7.699], [4.565, 4.275, 11.103], [6.177, 9.884, 9.746], [3.397, 1.702, 6.246], [2.172, 9.07, 11.936], [3.217, 5.222, 8.439], [0.969, 8.95, 8.314], [6.674, 5.241, 5.439], [6.399, 7.801, 22.636], [1.653, 4.931, 17.256], [10.355, 6.062, 23.009], [4.149, 6.023, 19.403], [0.135, 1.04, 18.952], [4.044, 2.429, 19.345], [2.297, 9.558, 23.057], [5.102, 9.55, 23.006], [2.616, 4.303, 21.233], [10.396, 4.314, 21.046], [10.122, 7.571, 17.094], [5.956, 4.787, 15.197], [2.298, 6.052, 23.05], [7.872, 0.804, 21.245], [6.398, 0.801, 22.633], [7.544, 9.554, 23.062], [0.262, 4.484, 18.958], [10.403, 0.805, 21.049], [8.945, 9.239, 19.299], [10.348, 2.565, 23.0], [2.622, 0.803, 21.241], [1.194, 10.33, 16.212], [5.153, 7.795, 21.048], [7.874, 7.808, 21.252], [1.278, 8.142, 15.874], [7.462, 2.474, 15.734], [9.488, 4.394, 17.379], [5.145, 4.3, 21.04], [2.292, 2.557, 23.051], [3.238, 1.001, 16.956], [5.092, 0.616, 18.868], [6.42, 2.202, 18.51], [6.761, 3.763, 13.748], [10.404, 7.819, 21.057], [4.192, 4.255, 17.316], [7.868, 4.309, 21.24], [3.736, 6.052, 21.523], [7.539, 2.554, 23.051], [8.986, 6.058, 21.536], [1.148, 4.306, 22.629], [5.312, 4.034, 18.918], [5.151, 0.797, 21.045], [3.926, 9.528, 19.48], [5.101, 6.046, 23.001], [0.396, 7.904, 18.992], [2.386, 6.586, 15.268], [4.33, 5.636, 15.641], [8.431, 6.212, 17.415], [5.097, 2.553, 22.998], [1.446, 6.066, 19.442], [6.594, 9.67, 19.461], [1.154, 7.808, 22.639], [1.149, 0.807, 22.634], [7.021, 4.734, 18.079], [3.738, 9.554, 21.528], [7.544, 6.051, 23.06], [8.982, 2.558, 21.526], [8.414, 6.079, 15.484], [10.354, 9.566, 23.02], [3.732, 2.554, 21.522], [1.002, 2.473, 15.784], [3.26, 9.501, 15.61], [9.233, 2.646, 19.43], [8.122, 2.865, 17.595], [9.374, 6.127, 19.328], [6.394, 4.302, 22.628], [2.538, 2.932, 16.916], [8.99, 9.558, 21.54], [2.622, 7.806, 21.244], [5.117, 8.024, 18.784], [1.319, 2.648, 18.638], [5.262, 9.582, 17.412], [7.648, 8.919, 19.019], [9.135, 5.371, 14.543], [5.102, 9.422, 15.685], [1.468, 5.03, 15.357], [6.299, 0.084, 15.166], [10.413, 1.079, 15.693], [0.627, 8.447, 14.048], [10.489, 5.341, 14.632], [5.5, 7.953, 14.742], [4.405, 6.9, 17.184], [2.967, 4.108, 15.167], [2.597, 10.494, 16.266], [7.226, 7.744, 18.343], [8.481, 4.642, 13.582], [0.966, 9.806, 19.063], [0.619, 5.484, 11.345], [2.768, 6.211, 18.183], [5.811, 8.504, 13.5], [2.092, 7.814, 17.783], [9.526, 1.282, 17.289]]}, "run_times": ["melt and quench of 2 cells with the learned potential PET-MAD, 64 runs (164 atoms): 2,103 to 6,297 s each on 4 vCPUs (AMD EPYC, Intel Xeon).", "r²SCAN relaxation, 128 runs (164 atoms): 118 to 925 s each on 16 vCPUs (AMD EPYC, Intel Xeon).", "HSE06 single point, 4 runs (164 atoms): 369 to 558 s each on 16 vCPUs (AMD EPYC)."]}